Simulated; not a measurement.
{"formula": "CeTe", "space_group": "Fm-3m", "property": "Bader charges", "method": {"name": "r²SCAN+rVV10, with Bader's analysis of the density", "program": "our DFT code", "known_error": "In our tests on over 100 crystals, our DFT code's and VASP's mean charges of an element differed by 0.01 e in the median, and by about 0.3 e at most, in perchlorates, where our DFT code's match a calculation with all the electrons."}, "notes": ["A Bader charge is not an oxidation state: in a salt it's usually smaller, and in an alloy it also counts how the atoms share the space.", "Our own script averages the atoms' charges, and gives any maximum of the density on a bond between two like atoms of a non-metal or metalloid to those atoms.", "Electrons between the atoms, as in an electride, count as an atom's unless the density has a maximum there.", "The values leave out spin–orbit coupling.", "The remaining notes are on the crystal's structure and ground state.", "r²SCAN leaves the 4f electron of trivalent Ce at the Fermi level, which can make an insulator a metal. A partly filled 4f shell has several states in r²SCAN, and a calculation can end in one that is up to 0.1 eV per atom above the lowest.", "r²SCAN+rVV10 can give a metal moments that are too large, or that the real one lacks, and can choose the wrong order."], "caution": "The crystal's structure or ground state is in some doubt; see the notes after the results.", "values": {"mean_charges_e": {"Ce": 1.47, "Te": -1.47}, "mean_basin_volumes_Å3": {"Ce": 23.8, "Te": 41.9}}, "structure": {"cell": {"a": 6.407}, "sites": [["Ce", "4a", 0, 0, 0], ["Te", "4b", 0.5, 0.5, 0.5]], "relaxed_in": "r²SCAN+rVV10", "starting_structure": "a measured one from the Crystallography Open Database"}, "ground_state": {"method": "r²SCAN+rVV10", "program": "our DFT code", "energy_above_hull_meV_per_atom": 0, "magnetic_order": "ferromagnetic"}, "notes_on_the_results": {"notes": ["The remaining notes are on the crystal's structure and ground state.", "A distortion to a lower symmetry strains the crystal by up to 0.3%, which is averaged out in the structure that is given.", "Spin–orbit coupling takes the ground state's density of states at the Fermi level from 1.01 to 1.99 per eV per atom. So large a change may come from a sharp peak, and is then unreliable."]}, "run_times": {"this_property": ["Our DFT code, r²SCAN+rVV10 single point with Bader charges (2 atoms, 15×15×15 k-mesh, spin-polarised): 46 s on 4 vCPUs (AMD EPYC)."]}}